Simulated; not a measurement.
{"material": "amorphous Mg₀.₇Zn₀.₃O₁ on GaN", "family": "amorphous insulators on GaN and silicon carbide", "design": {"channel": "GaN", "host": "Mg", "guest": "Zn", "share": 0.3, "nitrogen": 0}, "what": "one cell of amorphous Mg₀.₇Zn₀.₃O₁", "formula": "Mg47Zn20O67", "method": "Quenched from the melt with the learned potential PET-MAD, which also gave the vibrations, and relaxed with its cell in r²SCAN (our DFT code). The gap with vibrations is from one snapshot, so its difference from the gap at rest is noisy. A gap is at Γ. It passes over one filled level for every 20 anions, and up to as many empty ones that are spread over fewer than ten atoms. The optical permittivity is from r²SCAN in VASP.", "check_against_measurements": {"summary": "Barriers for holes were compared with 18 photoemission values from three groups, mostly of simple oxides on GaN. A change of insulator within one group's values was 0.63 eV off, against 1.03 eV for predicting no change, but among the metal oxides alone it was hardly better than predicting no change. Barriers for electrons failed the same check (1.6 eV off, no better than no change), and oxynitrides, the interface's own dipole and the other properties are unchecked.", "properties": {"barrier for holes": {"bar": "missed, with an error in a change of 0.63 eV, where 0.5 was allowed and predicting no change gives 1.03", "least_change_taken_as_resolved": "0.65 eV"}}, "failed": {"barrier for electrons": "an error in a change of 1.63 eV, against a bar of 0.50 and 1.60 for predicting no change"}}, "known_limit": "Against 12 measured cases on GaN and SiC, ten of this method's conduction edges were within about 0.8 eV, as often high as low. MgO's was about 3 eV too low, and that of an oxide of Al and Ti 1.5 eV too high. So a change in the barrier for electrons between insulators was no better than predicting none.", "caveats": ["By our own rule, a cell is partly crystallised if its cations' strongest Bragg peak is over half a perfect crystal's. Glassy ones have 0.15 to 0.4 of it, and some lie between.", "The hybrid's gaps of these glasses can miss those of real films by about 2 eV either way. Silica's is 9.9 eV against a measured 8.9 (Afanas'ev and Stesmans, 2000), and MgO's barriers on GaN are 2.3 eV for holes and 0.1 for electrons, against a measured 1.2 and 2.8 (Supardan and colleagues, 2019)."], "quench_ps": 14.7, "partly_crystallised": false, "density_g_cm3": 3.699, "optical_permittivity_zz": 3.229, "gap_ev": {"r2scan": 2.493, "hse06": 3.593, "dielectric_dependent_pbe0": 4.888, "dielectric_dependent_pbe0_with_vibrations": 4.439}, "cations": {"Mg": {"anions_around": 4.255, "median_bond_angstrom": 1.99}, "Zn": {"anions_around": 3.95, "median_bond_angstrom": 1.981}}, "largest_force_left_ev_angstrom": 0.051, "structure_from_learned_potential": {"lattice_angstrom": [[11.65, 0.0, 0.0], [0.0, 11.65, 0.0], [0.0, 0.0, 11.65]], "sites_fractional": [["Mg", 0.8684, 0.5898, 0.9016], ["O", 0.2, 0.5221, 0.541], ["O", 0.1849, 0.9274, 0.131], ["Mg", 0.8634, 0.913, 0.5788], ["O", 0.5126, 0.8868, 0.5914], ["O", 0.3996, 0.8273, 0.207], ["O", 0.2825, 0.5222, 0.7846], ["O", 0.6312, 0.5217, 0.1048], ["Mg", 0.2782, 0.6316, 0.6455], ["Mg", 0.3661, 0.953, 0.5465], ["O", 0.0725, 0.1328, 0.0591], ["Mg", 0.6002, 0.2436, 0.8248], ["Mg", 0.8318, 0.4864, 0.3871], ["Zn", 0.4051, 0.4082, 0.7617], ["O", 0.6388, 0.6653, 0.6997], ["O", 0.4726, 0.6937, 0.9921], ["Zn", 0.1543, 0.6333, 0.2986], ["Mg", 0.2042, 0.4505, 0.1053], ["O", 0.4845, 0.4485, 0.3487], ["Zn", 0.5912, 0.3247, 0.3006], ["Mg", 0.8338, 0.8347, 0.0508], ["O", 0.5915, 0.9709, 0.3427], ["O", 0.249, 0.9834, 0.6595], ["Mg", 0.037, 0.5131, 0.5541], ["Mg", 0.1202, 0.4817, 0.8216], ["O", 0.9358, 0.6458, 0.5636], ["Zn", 0.7199, 0.7309, 0.2987], ["Mg", 0.2046, 0.354, 0.5866], ["Mg", 0.6646, 0.9998, 0.954], ["Mg", 0.1992, 0.1355, 0.1794], ["O", 0.4805, 0.1163, 0.7902], ["O", 0.9379, 0.9716, 0.2449], ["O", 0.5359, 0.0225, 0.0669], ["O", 0.5614, 0.285, 0.1364], ["Zn", 0.9701, 0.3584, 0.0006], ["Zn", 0.632, 0.6625, 0.0174], ["Mg", 0.0949, 0.0397, 0.6265], ["O", 0.8389, 0.9791, 0.9569], ["Mg", 0.4433, 0.2862, 0.546], ["O", 0.7638, 0.7175, 0.9436], ["Mg", 0.857, 0.1568, 0.9325], ["O", 0.9761, 0.751, 0.0864], ["O", 0.314, 0.1479, 0.0409], ["Mg", 0.0287, 0.0402, 0.3704], ["Mg", 0.1623, 0.0085, 0.965], ["O", 0.7238, 0.2776, 0.7131], ["Zn", 0.6407, 0.9101, 0.4881], ["Mg", 0.513, 0.4147, 0.0373], ["Mg", 0.2709, 0.9198, 0.2832], ["O", 0.3724, 0.4679, 0.1104], ["O", 0.2004, 0.3088, 0.2062], ["O", 0.0257, 0.6225, 0.8463], ["Mg", 0.6281, 0.4932, 0.7525], ["Mg", 0.8669, 0.3707, 0.7434], ["Mg", 0.2713, 0.1676, 0.4248], ["O", 0.6048, 0.8968, 0.8364], ["Mg", 0.7823, 0.6093, 0.6234], ["Zn", 0.3383, 0.6303, 0.8937], ["Mg", 0.6861, 0.3347, 0.5566], ["O", 0.0912, 0.8792, 0.8705], ["Mg", 0.0065, 0.7203, 0.7073], ["O", 0.3286, 0.2934, 0.6789], ["O", 0.6891, 0.1624, 0.9368], ["Mg", 0.5753, 0.9985, 0.7035], ["O", 0.1238, 0.1972, 0.5629], ["Mg", 0.1467, 0.8276, 0.4974], ["O", 0.1809, 0.1423, 0.8299], ["O", 0.3954, 0.1704, 0.287], ["Mg", 0.9475, 0.6036, 0.1607], ["O", 0.4018, 0.1142, 0.5236], ["O", 0.7908, 0.8433, 0.4288], ["Mg", 0.8083, 0.2273, 0.348], ["Mg", 0.4117, 0.7372, 0.3766], ["O", 0.3012, 0.8525, 0.4329], ["Mg", 0.5142, 0.1098, 0.3945], ["Mg", 0.0558, 0.2231, 0.7503], ["O", 0.7979, 0.5165, 0.7677], ["O", 0.3057, 0.3347, 0.4445], ["O", 0.754, 0.3767, 0.2875], ["Zn", 0.3074, 0.8364, 0.064], ["O", 0.8546, 0.2607, 0.0793], ["O", 0.9512, 0.0773, 0.7167], ["O", 0.3276, 0.9187, 0.9176], ["O", 0.8511, 0.6283, 0.2979], ["Mg", 0.4527, 0.1562, 0.135], ["Zn", 0.9251, 0.731, 0.4154], ["O", 0.5332, 0.4168, 0.6264], ["O", 0.7599, 0.1179, 0.2348], ["O", 0.0456, 0.3956, 0.685], ["O", 0.0187, 0.9448, 0.5118], ["O", 0.7093, 0.8403, 0.1678], ["Zn", 0.3667, 0.6352, 0.135], ["Mg", 0.4979, 0.7309, 0.6434], ["O", 0.0848, 0.5194, 0.206], ["O", 0.7208, 0.0059, 0.6115], ["Mg", 0.0871, 0.7337, 0.9608], ["Mg", 0.7693, 0.9606, 0.2838], ["Mg", 0.3165, 0.1324, 0.719], ["Zn", 0.5537, 0.5548, 0.245], ["O", 0.3744, 0.7418, 0.7603], ["O", 0.1883, 0.0582, 0.3312], ["Mg", 0.7209, 0.7836, 0.7937], ["Mg", 0.2342, 0.8563, 0.7673], ["Zn", 0.0446, 0.8591, 0.1945], ["Zn", 0.0667, 0.3607, 0.289], ["O", 0.5722, 0.682, 0.3459], ["O", 0.238, 0.6797, 0.0217], ["Zn", 0.7732, 0.4194, 0.1302], ["O", 0.132, 0.3926, 0.9658], ["Zn", 0.4163, 0.0616, 0.9358], ["O", 0.419, 0.6337, 0.5298], ["Zn", 0.5555, 0.5337, 0.4949], ["Zn", 0.9923, 0.265, 0.4889], ["O", 0.0762, 0.766, 0.348], ["Mg", 0.8066, 0.1434, 0.6475], ["Mg", 0.9344, 0.1296, 0.1672], ["Zn", 0.3536, 0.3415, 0.2744], ["O", 0.7216, 0.4996, 0.5118], ["Mg", 0.4633, 0.8233, 0.8794], ["O", 0.939, 0.2771, 0.8561], ["O", 0.9803, 0.2031, 0.3202], ["Mg", 0.6961, 0.1924, 0.1027], ["O", 0.5914, 0.2472, 0.4477], ["Mg", 0.9399, 0.9422, 0.8247], ["O", 0.8709, 0.8218, 0.7237], ["Mg", 0.5493, 0.9043, 0.1916], ["Mg", 0.1835, 0.2331, 0.9698], ["O", 0.9873, 0.4238, 0.4228], ["O", 0.5361, 0.4012, 0.8693], ["O", 0.8853, 0.5013, 0.0427], ["O", 0.158, 0.7519, 0.6479], ["O", 0.8323, 0.2422, 0.5146], ["O", 0.3148, 0.6183, 0.2992], ["Zn", 0.3267, 0.509, 0.432]]}, "structure_after_r2scan": {"lattice_angstrom": [[11.547, 0.108, 0.118], [0.108, 11.87, 0.111], [0.118, 0.111, 11.54]], "sites_fractional": [["Mg", 0.8687, 0.5854, 0.9024], ["O", 0.2012, 0.5251, 0.5369], ["O", 0.182, 0.9239, 0.1319], ["Mg", 0.8632, 0.9144, 0.577], ["O", 0.5126, 0.8874, 0.5968], ["O", 0.4031, 0.8363, 0.2081], ["O", 0.2832, 0.5239, 0.7827], ["O", 0.6306, 0.5169, 0.102], ["Mg", 0.2778, 0.632, 0.641], ["Mg", 0.3676, 0.9552, 0.5429], ["O", 0.0695, 0.131, 0.0551], ["Mg", 0.5973, 0.241, 0.8265], ["Mg", 0.8291, 0.4861, 0.3862], ["Zn", 0.4027, 0.4064, 0.7585], ["O", 0.6382, 0.6652, 0.7031], ["O", 0.4705, 0.6847, 0.9934], ["Zn", 0.1529, 0.6334, 0.2977], ["Mg", 0.1975, 0.4427, 0.1022], ["O", 0.4891, 0.4548, 0.3511], ["Zn", 0.5867, 0.3263, 0.2975], ["Mg", 0.8321, 0.8307, 0.0497], ["O", 0.5907, 0.9741, 0.3464], ["O", 0.2504, 0.983, 0.6596], ["Mg", 0.0365, 0.5137, 0.5513], ["Mg", 0.1204, 0.4816, 0.8193], ["O", 0.9358, 0.6452, 0.5669], ["Zn", 0.722, 0.7379, 0.3001], ["Mg", 0.2033, 0.3566, 0.5831], ["Mg", 0.6668, 0.9993, 0.9538], ["Mg", 0.1935, 0.1394, 0.1759], ["O", 0.4817, 0.1154, 0.7904], ["O", 0.9403, 0.9762, 0.2494], ["O", 0.5391, 0.0295, 0.0693], ["O", 0.5646, 0.2857, 0.1331], ["Zn", 0.9698, 0.3536, 0.9982], ["Zn", 0.6314, 0.6547, 0.0123], ["Mg", 0.0956, 0.0416, 0.6302], ["O", 0.8404, 0.9743, 0.9585], ["Mg", 0.4424, 0.2896, 0.5427], ["O", 0.7653, 0.7144, 0.945], ["Mg", 0.8655, 0.1513, 0.9272], ["O", 0.9751, 0.7494, 0.0906], ["O", 0.3145, 0.1506, 0.0415], ["Mg", 0.0307, 0.0439, 0.3712], ["Mg", 0.1605, 0.0029, 0.9652], ["O", 0.7218, 0.2833, 0.7154], ["Zn", 0.6413, 0.9124, 0.4917], ["Mg", 0.5118, 0.4144, 0.0381], ["Mg", 0.2717, 0.9243, 0.2811], ["O", 0.3662, 0.4557, 0.1169], ["O", 0.1934, 0.3051, 0.2055], ["O", 0.0268, 0.6226, 0.8476], ["Mg", 0.6277, 0.4857, 0.752], ["Mg", 0.8667, 0.3701, 0.7425], ["Mg", 0.2735, 0.1723, 0.4205], ["O", 0.6047, 0.8946, 0.8421], ["Mg", 0.7815, 0.6068, 0.626], ["Zn", 0.3369, 0.6298, 0.8899], ["Mg", 0.6844, 0.3357, 0.5565], ["O", 0.0917, 0.8769, 0.8711], ["Mg", 0.0063, 0.719, 0.7064], ["O", 0.326, 0.294, 0.6782], ["O", 0.6951, 0.1574, 0.9313], ["Mg", 0.5741, 0.9961, 0.707], ["O", 0.1235, 0.1992, 0.5657], ["Mg", 0.1466, 0.8301, 0.4969], ["O", 0.1814, 0.1377, 0.8259], ["O", 0.4023, 0.1811, 0.2885], ["Mg", 0.9462, 0.601, 0.1607], ["O", 0.4009, 0.1169, 0.5253], ["O", 0.792, 0.8445, 0.4314], ["Mg", 0.8023, 0.2285, 0.3508], ["Mg", 0.4116, 0.7398, 0.3702], ["O", 0.3024, 0.856, 0.4322], ["Mg", 0.5186, 0.1148, 0.3957], ["Mg", 0.0597, 0.2246, 0.7455], ["O", 0.7975, 0.5136, 0.7717], ["O", 0.3042, 0.338, 0.439], ["O", 0.7517, 0.3795, 0.2899], ["Zn", 0.3075, 0.83, 0.0695], ["O", 0.8519, 0.2593, 0.0769], ["O", 0.9489, 0.0798, 0.725], ["O", 0.3293, 0.9176, 0.9215], ["O", 0.8506, 0.629, 0.3012], ["Mg", 0.4532, 0.1613, 0.1331], ["Zn", 0.924, 0.7283, 0.4167], ["O", 0.5299, 0.4167, 0.6249], ["O", 0.7573, 0.121, 0.2379], ["O", 0.0481, 0.3984, 0.6832], ["O", 0.0207, 0.9506, 0.5149], ["O", 0.7121, 0.8481, 0.1713], ["Zn", 0.3634, 0.6214, 0.1311], ["Mg", 0.4973, 0.7312, 0.642], ["O", 0.0865, 0.5204, 0.2077], ["O", 0.7209, 0.009, 0.6129], ["Mg", 0.0865, 0.7323, 0.9612], ["Mg", 0.7704, 0.9643, 0.285], ["Mg", 0.3195, 0.1315, 0.7125], ["Zn", 0.5679, 0.5574, 0.2483], ["O", 0.3739, 0.7421, 0.7625], ["O", 0.1925, 0.063, 0.3295], ["Mg", 0.7204, 0.7819, 0.7939], ["Mg", 0.2348, 0.8553, 0.7657], ["Zn", 0.0404, 0.858, 0.1968], ["Zn", 0.0643, 0.3626, 0.2917], ["O", 0.5755, 0.6819, 0.3462], ["O", 0.2383, 0.6794, 0.0217], ["Zn", 0.7734, 0.4114, 0.1275], ["O", 0.1333, 0.3872, 0.961], ["Zn", 0.4157, 0.0574, 0.9384], ["O", 0.4199, 0.6381, 0.5286], ["Zn", 0.5558, 0.5368, 0.4963], ["Zn", 0.9908, 0.2632, 0.4884], ["O", 0.0766, 0.7654, 0.3517], ["Mg", 0.8033, 0.1444, 0.6526], ["Mg", 0.9322, 0.1315, 0.1692], ["Zn", 0.3497, 0.3452, 0.2666], ["O", 0.7229, 0.4987, 0.5177], ["Mg", 0.4623, 0.8187, 0.8818], ["O", 0.942, 0.277, 0.8539], ["O", 0.978, 0.204, 0.321], ["Mg", 0.696, 0.1881, 0.098], ["O", 0.5938, 0.249, 0.4474], ["Mg", 0.9399, 0.939, 0.8238], ["O", 0.8717, 0.8237, 0.7235], ["Mg", 0.5507, 0.9118, 0.1942], ["Mg", 0.1834, 0.2284, 0.9622], ["O", 0.9844, 0.4224, 0.4257], ["O", 0.5316, 0.3971, 0.87], ["O", 0.8891, 0.4977, 0.0448], ["O", 0.1587, 0.7535, 0.6475], ["O", 0.8305, 0.2409, 0.517], ["O", 0.3166, 0.6239, 0.2952], ["Zn", 0.3312, 0.5108, 0.427]]}, "run_times": ["r²SCAN and HSE06 on the channel's crystal in our DFT code (4 atoms): 11 s on 16 vCPUs (Intel Xeon).", "melt, quench and vibrations of the glass with PET-MAD, 6 runs (134 atoms): 1,237 to 2,150 s each on 4 vCPUs (AMD EPYC, Intel Xeon).", "r²SCAN relaxation of the glass in our DFT code, 6 runs (134 atoms): 234 to 1,170 s each on 16 vCPUs (Intel Xeon).", "levels of the glass in our DFT code, once with HSE06 and twice with dielectric-dependent PBE0, 6 runs (134 atoms): 468 to 770 s each on 16 vCPUs (Intel Xeon).", "melt and quench of the insulator on the channel with PET-MAD, 10 runs (317 atoms): 595 to 2,212 s each on 16 vCPUs (AMD EPYC, Intel Xeon).", "r²SCAN relaxation of the stack in our DFT code, 10 runs (407 atoms): 299 to 1,074 s each on 16 vCPUs (Intel Xeon)."]}